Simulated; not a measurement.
{"formula": "Tl2HfSnTe4", "space_group": "P2/m", "property": "refractive index and optical absorption", "method": {"name": "r²SCAN+rVV10 by independent particles, moved to HSE06's gap, without excitons, local fields, phonons or spin–orbit coupling", "program": "dft"}, "notes": ["Coordinates of k are in the reciprocal axes of the conventional cell."], "caution": "Some of these results are doubtful; see the notes after them.", "structure": {"cell": {"a": 7.664, "b": 4.291, "c": 8.242, "beta": 106.51}, "sites": [["Tl", "1a", 0, 0, 0], ["Tl", "1e", 0.5, 0.5, 0], ["Hf", "1f", 0, 0.5, 0.5], ["Sn", "1g", 0.5, 0, 0.5], ["Te", "2m", 0.2192, 0, 0.7048], ["Te", "2n", 0.2415, 0.5, 0.2878]], "relaxed_in": "r²SCAN+rVV10", "starting_structure": "a calculated one from the Alexandria database"}, "values": {"refractive_index_at_589_nm": null, "onset_of_direct_absorption_at_1_per_μm_eV": null}, "ground_state": {"method": "r²SCAN+rVV10", "program": "dft", "energy_above_hull_meV_per_atom": 6, "magnetic_order": "none"}, "notes_on_the_results": {"notes": ["The unshifted direct gap is under 0.15 eV. The dipoles grow as one over that gap, and a shift doesn't shrink them, so the absorption near the edge can be far too high. So none of the figures in these notes is given as a value.", "Optical spectrum by independent particles, in the DFT code with r²SCAN+rVV10, without excitons, local fields, phonons or spin–orbit coupling. Every transition is moved up by 0.24 eV, which makes the least direct gap 0.29 eV, as in HSE06. That is also its band gap.", "The transition across r²SCAN+rVV10's least direct gap, at the zone-boundary point k = (0.5, 0, −0.5), is weak: its Kane energy 2|p|²/m is 0.09 eV, as a mean over polarisations. The first one at that point whose mean Kane energy is 1 eV or more lies 1.04 eV higher.", "Averaged over polarisations, absorption reaches 1 per μm (10⁴ cm⁻¹) at 0.49 eV, which is 0.19 eV above the band gap of 0.29 eV, and 10 per μm at 1.54 eV. At 589 nm (2.10 eV) it is 33 per μm.", "Some polarisation reaches 1 per μm at 0.31 eV, and at 0.59 eV all of them do, a spread of 0.27 eV. The first polarisation lies at 15° from a and the last along b, 90° apart. In between, the strongest absorption falls back to 0.88 per μm, at 0.41 eV.", "Up to 7 eV, the mean ε₂, smoothed by 0.1 eV, has peaks of 1.7 at 0.6 eV and 25 at 3.0 eV.", "With the ions held, the mean permittivity is 16.42 in the static limit, for a long-wave index of 4.05 and a birefringence of 0.375. At 589 nm the mean refractive index is 4.40 (4.01 at 9° from a, 4.34 along b and 5.08 nearly perpendicular to the ab plane), with a birefringence of 1.068. That photon's energy lies above the direct gap, so the index there is the real part of a complex one, and can change fast with the wavelength. The mean index rises by 0.0997 from 656 to 486 nm, for an Abbe number of 34.1, which doesn't count, since the crystal absorbs at or near those wavelengths.", "Sunlight (AM1.5G) offers 69.0 mA/cm² above the band gap of 0.29 eV, of which a film 500 nm thick on a mirror, with no reflection at its front, absorbs 55.0. With only the radiative loss of a perfect absorber with that gap, the film's efficiency would be 3.6%.", "The shift exceeds the gap that it corrects, so the strength of the absorption near the edge is uncertain. With Tl, spin–orbit coupling could lower the edge by anything from almost nothing to about 1.2 eV, and no value from this spectrum is corrected for that. If p, d or f levels of Tl and Te form a band edge, spin–orbit coupling mixes them, which can brighten a weak or forbidden transition, though not one that parity forbids, and can shrink the spread between polarisations.", "The remaining notes are on the crystal's structure and ground state.", "In r²SCAN+rVV10, a gap as narrow as this crystal's is often half the real one, or less.", "Spin–orbit coupling takes the ground state's density of states at the Fermi level from 0.00 to 0.02 per eV per atom."], "on_the_method": {"known_error": "Our tests don't cover a spectrum that fails its checks."}}, "run_times": {"this_property": ["HSE06 single point with band energies, 2 runs (8 atoms, 72 k-points): 66 s (bands at 6 k-points) and 90 s (bands at 5 k-points) on 16 vCPUs (Intel Xeon).", "r²SCAN+rVV10 single point with independent-particle optics (8 atoms, 240 k-points, 120-point k-mesh for the optics, 116 bands, k·p interpolation between the k-points): 46 s on 16 vCPUs (Intel Xeon).", "r²SCAN+rVV10 single point with independent-particle optics (8 atoms, 240 k-points, 1 k-point for the optics, 17 empty bands): 16 s on 16 vCPUs (AMD EPYC).", "Together these used 58 vCPU-minutes."]}}